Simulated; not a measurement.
{"formula": "SrLaCuOsO6", "space_group": "P1", "property": "refractive index and optical absorption", "method": {"name": "r²SCAN by independent particles, moved to HSE06's gap, without excitons, local fields, phonons or spin–orbit coupling", "program": "dft", "known_error": "We have no test on magnets, and in our tests on 54 other crystals with direct gaps over 1.2 eV, it missed the refractive index measured below the gap by 3% on average."}, "notes": ["Spin–orbit coupling, which is left out, may change the gap and this spectrum.", "The onsets share the error of HSE06's gap. In our tests on 44 magnetic insulators of 3d metals, HSE06 missed the measured gap, mostly an edge of absorption, by 0.7 eV on average, and was usually too wide.", "The remaining notes are on the crystal's structure and ground state.", "r²SCAN binds monovalent Cu in oxides too weakly against divalent Cu and the metal, by about 0.1 eV for each Cu atom in our test against measurement. So it makes Cu₂O unstable against CuO and Cu, though the real one is stable.", "The magnetic orders were compared without spin–orbit coupling, which is strong on Os, and can change which is lowest.", "r²SCAN can choose the wrong magnetic order, or give one to a crystal that really has none."], "caution": "Some of these results are doubtful; see the notes after them.", "values": {"refractive_index_at_long_wavelengths": 2.43, "electronic_permittivity": 5.88, "refractive_index_at_589_nm": 2.73, "refractive_index_at_589_nm_by_polarisation": {"nearly perpendicular to the ab plane": 2.34, "at 39° from b": 2.86, "at 39° from a": 2.96}, "birefringence_at_long_wavelengths": 0.309, "birefringence_at_589_nm": 0.625, "abbe_number": null, "onset_of_direct_absorption_at_1_per_μm_eV": 2.47, "onset_above_band_gap_eV": 0.14, "onset_of_direct_absorption_at_10_per_μm_eV": 2.51, "direct_absorption_at_589_nm_per_μm": 0, "efficiency_of_an_ideal_solar_cell_0.5_μm_thick_by_direct_absorption_percent": 12.2}, "structure": {"cell": {"a": 5.41, "b": 5.438, "c": 5.641, "alpha": 118.08, "beta": 117.85, "gamma": 90.01}, "sites": [["Sr", "1a", 0, 0, 0], ["La", "1a", 0.5119, 0.5096, 0.0255], ["Cu", "1a", 0.7586, 0.2492, 0.5117], ["Os", "1a", 0.2518, 0.7484, 0.5107], ["O", "1a", 0.0989, 0.0922, 0.6031], ["O", "1a", 0.4286, 0.4313, 0.4505], ["O", "1a", 0.5046, 0.9285, 0.9716], ["O", "1a", 0.5482, 0.9507, 0.5069], ["O", "1a", 0.9375, 0.5459, 0.4904], ["O", "1a", 0.9899, 0.5619, 0.0523]], "relaxed_in": "r²SCAN", "starting_structure": "a calculated one from the Open Quantum Materials Database"}, "ground_state": {"method": "r²SCAN", "program": "dft", "energy_above_hull_meV_per_atom": 16, "magnetic_order": "antiferromagnetic"}, "notes_on_the_results": {"notes": ["Every transition is moved up by 1.73 eV, which makes the least direct gap 2.47 eV, as in HSE06. The band gap in HSE06 is 2.33 eV, and without phonons nothing is absorbed between the two.", "The transition across r²SCAN's least direct gap is weak: its Kane energy 2|p|²/m is 0.06 eV, as a mean over polarisations. No transition at that point up to 3.0 eV higher has a mean Kane energy of 1 eV. But absorption is strong just above that gap, so the transition across the least direct gap doesn't describe the edge.", "The polarisations' onsets lie close together: their spread, from where one reaches 1 per μm to where all do, is 0.06 eV.", "Up to 9 eV, the mean ε₂, smoothed by 0.1 eV, has peaks of 5.7 at 2.7 eV, 3.9 at 3.7 eV, 4.6 at 5.8 eV and 4.0 at 7.3 eV.", "The mean index rises by 1.0664 from 656 to 486 nm, for an Abbe number of 1.6, which doesn't count, since the crystal absorbs at or near those wavelengths.", "Sunlight (AM1.5G) offers 8.4 mA/cm² above the band gap of 2.33 eV, of which a film 500 nm thick on a mirror, with no reflection at its front, absorbs 6.5 by direct transitions. With only the radiative loss of a perfect absorber with that gap, a film's efficiency would be 12.2%. That is as uncertain as the absorption near the edge.", "The shift exceeds the gap that it corrects, so the strength of the absorption near the edge is uncertain. Where that absorption is strong, the index is uncertain too, even at long wavelengths. In a magnet one shift for all transitions is crude, and those within an ion's own shell, which colour many such crystals, are missing. If p, d or f levels of Os form a band edge, spin–orbit coupling mixes them, which can brighten a weak or forbidden transition, though not one that parity forbids. r²SCAN misplaces the f levels of La, so the transitions from or to them are unreliable.", "The remaining notes are on the crystal's structure and ground state.", "The crystal's relaxation began in space group I-4 with 10 atoms in the primitive cell, and didn't keep that symmetry.", "The pattern of the opposed spins is in doubt, since the order that was lowest in rougher runs seems to lack a change of structure by which the ground state gained.", "Against the structure on which the magnetic orders were first compared, the lowest one's relaxation strains the crystal by up to 1.3% and shifts atoms by up to 0.38 Å.", "Without a U, the gap in r²SCAN of a compound with moments on an open d shell can be several times too narrow."]}, "run_times": {"this_property": ["HSE06 single point with band energies (20 atoms, 32 k-points, bands at 4 k-points, spin-polarised): 84 s on 16 vCPUs (Intel Xeon).", "r²SCAN single point with independent-particle optics (20 atoms, 256 k-points, 192 bands, k·p interpolation between the k-points, spin-polarised): 6.0 min on 16 vCPUs (Intel Xeon).", "r²SCAN single point with independent-particle optics (20 atoms, 256 k-points, 1 k-point for the optics, 70 empty bands, spin-polarised): 4.0 min on 16 vCPUs (Intel Xeon).", "Together these used 3.0 vCPU-hours."]}}